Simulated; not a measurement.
{"step": "cyclo[CH(SiCl2)CHCHCHCH]* → cyclo[CH(SiCl)CHCHCHCH]* + Cl*", "face": "HfSi(210)", "about": "Part of a network of reactions for the thermal atomic layer deposition of HfSi on itself. The slab was cut from the crystal at rev-vdW-DF2's lattice (a = 6.878, b = 3.778, c = 5.234 Å), and is 6.0 Å thick, with its lowest 42% of atoms held and Si outermost. In rev-vdW-DF2 it had the lowest surface energy of 39 endings of 9 low-index faces that aren't polar, each in its smallest cell, at chemical potentials midway between those of the film's equilibria with its two neighbouring solids. In rev-vdW-DF2's tests of this slab with Cl, CO and an adatom, a finer k-mesh than the energies' moved an energy of adsorption by up to 0.004 eV (0.2%), a wider cell (where the site was the same) by 0.009 eV (0.5%), and more held layers by 0.07 eV (4.1%), where the percentages are of those energies' mean size.", "method": "Plane-wave PAW DFT in our DFT code. rev-vdW-DF2 made the structures and vibrations, from starts that learned potentials proposed, and r²SCAN+rVV10, optB88-vdW and RPBE are single points on those structures. optB88-vdW is close kin to rev-vdW-DF2, so their agreement shows little, and RPBE has no dispersion, so it binds large fragments too weakly. A star marks what is adsorbed. Each fragment is alone in its cell on a clean face, where a film that grows is crowded and rough. Energies are electronic, with no zero-point energy unless they say so. The slab is Hf24Si24, with its lowest 20 atoms held, in a cell of 1.07 nm² by 22.5 Å, with a dipole correction. Its k-mesh is 2×2 shifted for structures and 3×3 for energies, which are extrapolated from a Gaussian smearing of 0.2 eV. Each energy had a search for lower electronic states. rev-vdW-DF2's also tested for a magnet, and the other methods have spin only where it found one. Wavenumbers are with the slab held still, so by the reduced mass the stretch of a bond to one of its atoms is too low, by up to about half where that atom is much the lighter. Reactants and products are each at their lowest found, and apart, from runs that aren't among those timed here. Atoms count as bonded within 1.22 times the sum of their covalent radii plus 0.1 Å, and hollows of different stacking aren't told apart.", "search": "The learned potential PET-MAD began 18 scans and 40 guesses with the bonds half made, and refined the lowest, which it also tried at 24 other places. Another learned potential climbed from 32 copies of the lowest tops. DFT tried 4 of the lowest paths, and a lower one may exist. Moves between sites and conformers are taken to be faster than the step. One calculator jumped between all these structures, which is the likely cause of any warning on its trajectory's energy.", "known_errors": ["Against 15 barriers of small molecules on Ru, Rh, Ir and NiAl, derived from measurements (three are those of functionals that match molecular beams, one of them RPBE), the mean absolute error was 0.41 eV (46% of the mean size) in rev-vdW-DF2, 0.50 (55%) in r²SCAN+rVV10, 0.35 (39%) in optB88-vdW and 0.16 (18%) in RPBE. On average rev-vdW-DF2 put the 7 from the gas 0.56 eV (77%) too low, the 5 splittings on the surface 0.29 eV (31%) too low and the 3 recombinations 0.28 eV (22%) too high. In rev-vdW-DF2, 29 differences between them of over 0.2 eV (0.87 on average) were 58% off, and 86% had the right sign. So rev-vdW-DF2 missed our pass mark (0.2 eV and 25%, with differences under 50% off and 85% right in sign). RPBE met it. Trends between faces are barely tested. No measured case had a halogen, a precursor or a large ligand, or was on Mo or a silicide.", "A random 162 steps were searched again on PET-MAD alone, about three times as hard and from another seed. In rev-vdW-DF2 its top was over 0.1 eV lower (about 14% of a typical barrier) in 24, and that much higher in 11. Only 10 of the lower ones were converged saddles that lead to the products, and those were at most 0.5 eV lower.", "As a test of the program alone, VASP made r²SCAN+rVV10 single points on the same structures for 1099 steps of smaller fragments without spin. Its barriers differed from our DFT code's by a mean 0.004 eV (0.6% of their mean size), and by at most 0.03."], "outcome": "The top is a saddle that was converged on DFT's forces, with a negative curvature along its mode. DFT relaxations from its two sides gave the structures before and after it. Those could stop at 0.05 eV/Å, so either may be a shelf and no true minimum.", "top_above_the_reactants_eV": {"rev-vdW-DF2": 0.05, "r²SCAN+rVV10": 0.08, "optB88-vdW": 0.04, "RPBE": 0.04, "range": "0.04 eV, of values near zero (0.04 eV without RPBE)"}, "reaction_energy_eV": {"rev-vdW-DF2": -0.41, "r²SCAN+rVV10": -0.48, "optB88-vdW": -0.42, "RPBE": -0.55, "range": "0.14 eV, 30% of their mean size (0.07 eV without RPBE)", "signs": "agree"}, "rates": {"about": "By transition-state theory, at kT/h over the highest in free energy of the top and the two sides, with no tunnelling, diffusion or count of equivalent paths. Where two fragments meet, a constant is per site, and is to be multiplied by both coverages. The adsorbate's atoms vibrate harmonically on a rigid slab, with imaginary modes and those under 50 cm⁻¹ raised to that, which understates the entropy of what is loosely bound.", "°C": [200, 300, 400], "forward": {"rev-vdW-DF2_zero_point_change_to_the_top_eV": -0.01, "rev-vdW-DF2_prefactor_over_the_top_at_300_°C_per_s": "5.0e+12", "log10_rate_constant_per_s": {"rev-vdW-DF2": [12.3, 12.4, 12.4], "r²SCAN+rVV10": [11.9, 12.1, 12.2], "optB88-vdW": [12.4, 12.4, 12.5], "RPBE": [12.3, 12.4, 12.5], "range": [0.5, 0.3, 0.3], "range_without_RPBE": [0.5, 0.3, 0.3]}}, "backward": {"rev-vdW-DF2_zero_point_change_to_the_top_eV": -0.02, "rev-vdW-DF2_prefactor_over_the_top_at_300_°C_per_s": "2.9e+12", "log10_rate_constant_per_s": {"rev-vdW-DF2": [7.7, 8.6, 9.2], "r²SCAN+rVV10": [6.6, 7.6, 8.4], "optB88-vdW": [7.7, 8.6, 9.2], "RPBE": [6.3, 7.4, 8.2], "range": [1.4, 1.2, 1.0], "range_without_RPBE": [1.1, 1.0, 0.8]}}}, "in_rev-vdW-DF2": {"apart": {"cyclo[CH(SiCl2)CHCHCHCH]*": "Cl to 1 Hf (×2); Si to 1 Hf; C to 1 Hf", "Cl*": "Cl to 1 Hf", "cyclo[CH(SiCl)CHCHCHCH]*": "Cl to 1 Hf; Si to 2 Hf and 1 Si; C to 1 Hf (×2)"}, "along_the_path": {"before": {"eV_against_the_top_on_the_structures_mesh": -0.05, "parting_Cl1–Si2_Å": 2.3, "bonded": "Cl to 1 Hf (×2); Si to 1 Hf; C to 1 Hf"}, "top": {"eV_against_the_top_on_the_structures_mesh": 0.0, "parting_Cl1–Si2_Å": 2.7, "bonded": "Cl to 1 Hf (×2); Si to 1 Hf; C to 1 Hf"}, "after": {"eV_against_the_top_on_the_structures_mesh": -0.25, "parting_Cl1–Si2_Å": 4.03, "bonded": "Cl to 1 Hf (×2); Si to 2 Hf and 1 Si; C to 1 Hf"}}, "at_the_top": {"bonds_to_the_slab_Å": {"Cl1–Hf(s)": [2.55], "Si2–Hf(s)": [2.54], "Cl3–Hf(s)": [2.71], "C10–Hf(s)": [2.69]}, "own_bonds_Å": {"Cl1–Si2": 2.7, "Si2–Cl3": 2.27, "Si2–C4": 1.99, "C4–C6": 1.48, "C6–C8": 1.37, "C8–C10": 1.45, "C4–C12": 1.48, "C10–C12": 1.39}, "bader_charge_e": -0.96, "bader_charges_e": {"Cl1": -0.66, "Si2": 1.05, "Cl3": -0.72, "C4": -0.54, "C6": -0.05, "C8": -0.05, "C10": -0.2, "C12": -0.07}, "work_function_eV": {"clean": 4.4, "with_it": 4.28}, "d_band_centre_of_the_bonded_atoms_when_clean_eV": 1.39, "largest_move_of_a_slab_atom_Å": 0.28, "wavenumbers_cm-1": "106i 52 67 73 90 102 116 132 170 174 203 219 245 324 403 568 658 687 741 804 809 818 872 890 945 976 1012 1054 1089 1206 1265 1355 1391 1485 3016 3052 3114 3134 3137", "structure_Å": "Cl1 0.00 0.00 2.26; Si2 0.46 2.57 1.57; Cl3 -1.58 3.23 2.30; C4 1.50 3.25 3.12; H5 0.85 3.03 3.98; C6 2.84 2.63 3.04; H7 3.04 1.58 3.25; C8 3.73 3.57 2.60; H9 4.80 3.41 2.43; C10 3.05 4.84 2.42; H11 3.54 5.81 2.29; C12 1.71 4.66 2.77; H13 0.95 5.44 2.84; Hf(s) 0.28 -0.75 -0.16; Hf(s) 0.95 2.43 -0.92; Hf(s) -2.07 3.82 -0.30; Hf(s) 3.05 4.96 -0.26"}}, "run_times": ["a search for a fragment's poses with the learned potential PET-MAD (61 atoms): 522 s on 16 vCPUs (AMD EPYC).", "a search for a step's saddles with the learned potential PET-MAD (61 atoms): 606 s on 16 vCPUs (Intel Xeon).", "rev-vdW-DF2 search for a saddle and its ends in our DFT code, with the learned potential PET-MAD choosing the steps, 2 runs (61 atoms): 260 to 619 s each on 16 vCPUs (AMD EPYC, Intel Xeon).", "rev-vdW-DF2 relaxation of a slab in our DFT code (48 atoms): 69 s on 16 vCPUs (Intel Xeon).", "rev-vdW-DF2 single point on a slab in our DFT code, with a search for lower electronic states, 3 runs (48 to 61 atoms): 25 to 248 s each on 16 vCPUs (AMD EPYC, Intel Xeon).", "r²SCAN+rVV10 single point on a slab in our DFT code, with a search for lower electronic states, 2 runs (48 to 61 atoms): 90 to 242 s each on 16 vCPUs (AMD EPYC).", "optB88-vdW single point on a slab in our DFT code, with a search for lower electronic states, 2 runs (48 to 61 atoms): 50 to 65 s each on 16 vCPUs (AMD EPYC, Intel Xeon).", "RPBE single point on a slab in our DFT code, with a search for lower electronic states, 2 runs (48 to 61 atoms): 24 to 38 s each on 16 vCPUs (AMD EPYC).", "searches for saddles and their ends with a learned potential, and not DFT (61 atoms): 23 s on one shared H100.", "rev-vdW-DF2 force constants of an adsorbate by finite differences in our DFT code, 3 runs (61 atoms): 351 to 664 s each on 16 vCPUs (AMD EPYC, Intel Xeon)."]}